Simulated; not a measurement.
{"formula": "La4Ru2Sn", "space_group": "Cc", "property": "Mössbauer parameters", "of": {"nucleus": "119Sn"}, "method": {"name": "r²SCAN", "program": "dft", "known_error": "In our tests its isomer shifts missed 27 measured ones by 0.12 mm/s on average, and its splittings were typically a quarter off, and too large for tin(II)."}, "notes": ["The parameters are for atoms at rest. Velocities are for the γ ray of 23.87 keV. The splitting has the sign of eQVzz, for the excited level's tabulated quadrupole moment Q of −132 mb (Stone, IAEA, INDC(NDS)-0833, 2021).", "The isomer shift is against CaSnO₃ or SnO₂, from the density at the nucleus by a straight line that is fitted to the measured shifts of 27 sites. How well it ranks similar crystals hasn't been tested.", "Spin–orbit coupling is left out, which can move the gradients at and beside Sn. In our tests it moved some heavy elements' by next to nothing, and Bi's in Bi₂Se₃ by over half.", "Where the asymmetry is near 1, the signs and Vzz's axis say little."], "structure": {"cell": {"a": 8.8, "b": 15.772, "c": 6.984, "beta": 124.99}, "sites": [["La", "4a", 0, 0.0427, 0], ["La", "4a", 0.0043, 0.4307, 0.2989], ["La", "4a", 0.1127, 0.2048, 0.6102], ["La", "4a", 0.2872, 0.2279, 0.2461], ["Ru", "4a", 0.3226, 0.0963, 0.9731], ["Ru", "4a", 0.4123, 0.3342, 0.6515], ["Sn", "4a", 0.1908, 0.3855, 0.8801]], "relaxed_in": "r²SCAN", "starting_structure": "a calculated one from the Alexandria database"}, "values": {"sites": {"Sn": {"isomer_shift_mm_per_s": 1.88, "quadrupole_splitting_mm_per_s": 1.15, "Vzz_1e21_V_per_m2": -12.3, "asymmetry": 0.9, "Vzz_axis": "at 80° to its shortest bond (to Ru)"}}}, "ground_state": {"method": "r²SCAN", "program": "dft", "energy_above_hull_meV_per_atom": 71, "magnetic_order": "none"}, "notes_on_the_results": {"notes": ["By Löwdin's projections, Sn's valence shell holds 1.37 s and 3.01 p electrons, of which the p orbital along the axis of Vzz holds 1.04 electrons, and the two across it 0.98 each on average. These counts move charge from anions to cations, so they compare only between sites with like neighbours, and to about 0.03 electron. In our tests an imbalance of under 0.2 electron followed the gradient poorly. In a few test crystals an s electron was worth about +3.6 mm/s of shift, and a p electron −0.4."]}, "run_times": {"this_property": ["r²SCAN single point with electric field gradients, 2 runs (14 atoms): 32 s (245 k-points) and 42 s (504 k-points) on 16 vCPUs (AMD EPYC).", "r²SCAN single point (14 atoms, 245 k-points): 56 s on 16 vCPUs (AMD EPYC).", "Together these used 35 vCPU-minutes."]}}